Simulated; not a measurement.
{"fragment": "cyclo[CCCHCHCH]", "formula": "C5H3", "face": "Ti₅Si₃(0001)", "about": "Part of a network of reactions for the thermal atomic layer deposition of Ti5Si3 on itself. The slab was cut from the crystal at rev-vdW-DF2's lattice (a = 7.444, c = 5.105 Å), and is 7.7 Å thick, with its lowest 53% of atoms held and Si and Ti outermost. In rev-vdW-DF2 it had the lowest surface energy of 13 endings of 3 low-index faces that aren't polar, each in its smallest cell, at chemical potentials midway between those of the film's equilibria with its two neighbouring solids. It's a magnet in rev-vdW-DF2, with up to 0.3 μB on an atom, and the learned potentials that proposed its structures take no spin. In rev-vdW-DF2's tests of this slab with Cl, CO and an adatom, a finer k-mesh than the energies' moved an energy of adsorption by up to 0.005 eV (0.2%), and more held layers by 0.08 eV (3.8%), where the percentages are of those energies' mean size. The moments lie in the slab's held underside, and the calculated crystal has none. They vary by a few μB a cell with the method and the k-mesh, at little cost in energy. r²SCAN+rVV10 would make the clean slab a stronger magnet, and 10 meV an atom lower than without spin, but that state isn't used.", "method": "Plane-wave PAW DFT. rev-vdW-DF2 made the structures and vibrations, from starts that learned potentials proposed, and r²SCAN+rVV10, optB88-vdW and RPBE are single points on those structures. optB88-vdW is close kin to rev-vdW-DF2, so their agreement shows little, and RPBE has no dispersion, so it binds large fragments too weakly. A star marks what is adsorbed. Each fragment is alone in its cell on a clean face, where a film that grows is crowded and rough. Energies are electronic, with no zero-point energy unless they say so. The slab is Ti54Si36, with its lowest 48 atoms held, in a cell of 1.44 nm² by 25 Å, with a dipole correction. Its k-mesh is 2×2 shifted for structures and 3×3 shifted for energies, which are extrapolated from a Gaussian smearing of 0.2 eV. Each energy had a search for lower electronic states. rev-vdW-DF2's also tested for a magnet, and the other methods have spin only where it found one. Free molecules and solids were relaxed in rev-vdW-DF2 too, in cells and meshes of their own, and each method has one cutoff for them and the slab. Atoms count as bonded within 1.22 times the sum of their covalent radii plus 0.1 Å, and hollows of different stacking aren't told apart. Wavenumbers are with the slab held still, so by the reduced mass the stretch of a bond to one of its atoms is too low, by up to about half where that atom is much the lighter.", "search": "The learned potential PET-MAD relaxed 112 starts, which were made by docking it at random sites. It then tried 96 changes to the lowest. Another learned potential relaxed 144 more starts. DFT relaxed 2 of the proposed structures.", "known_errors": ["Against 9 binding energies of H, O and small molecules on Ru, Rh and Ir, derived from measurements, the mean absolute error was 0.33 eV (29% of the mean size) in rev-vdW-DF2, 0.49 (43%) in r²SCAN+rVV10, 0.33 (29%) in optB88-vdW and 0.29 (25%) in RPBE. In rev-vdW-DF2, all of them were too strong. RPBE's error is mostly that of NH₃ and two alkanes, which it binds too weakly or not at all. In rev-vdW-DF2, 7 differences between them of over 0.2 eV (0.61 on average) were 25% off, and 100% had the right sign. So rev-vdW-DF2 missed our pass mark (0.2 eV and 25%, with differences under 50% off and 85% right in sign). Trends between faces are barely tested. No measured case had a halogen, a precursor or a large ligand, or was on Mo or a compound.", "A random 75 early fragments were searched again, about three times as hard and from another seed. In rev-vdW-DF2 that found a state over 0.1 eV lower (3% of a mean formation energy) in 6 of them, by at most 0.8 eV. The larger ones among them had had about 50 to 65 starts on PET-MAD, where later ones have 112."], "first_starts_that_became_something_else_on_PET-MAD": {"cyclo[CCCCHCH]* + H*": 1}, "formation_energy_eV": {"reaction": "5 CH4(g) → cyclo[CCCHCHCH]* + 8.5 H2(g)", "rev-vdW-DF2": 3.87, "r²SCAN+rVV10": 4.6, "optB88-vdW": 3.97, "RPBE": 5.67, "range": "1.80 eV, 40% of their mean size (0.73 eV without RPBE)", "signs": "agree"}, "in_rev-vdW-DF2": {"bonded": "C to 3 Ti; C to 1 Si and 2 Ti; C to 1 Ti (×2); C to 2 Ti", "bonds_to_the_slab_Å": {"C1–Ti(s)": [2.12, 2.21, 2.24], "C2–Si(s)": [1.97], "C2–Ti(s)": [2.21, 2.25], "C3–Ti(s)": [2.4], "C5–Ti(s)": [2.49], "C7–Ti(s)": [2.42, 2.63]}, "own_bonds_Å": {"C1–C2": 1.47, "C2–C3": 1.44, "C3–H4": 1.09, "C3–C5": 1.41, "C5–H6": 1.09, "C1–C7": 1.43, "C5–C7": 1.43, "C7–H8": 1.1}, "bader_charge_e": -1.78, "bader_charges_e": {"C1": -0.71, "C2": -0.87, "C3": -0.1, "H4": 0.07, "C5": -0.1, "H6": 0.07, "C7": -0.19, "H8": 0.05}, "work_function_eV": {"clean": 4.54, "with_it": 4.24}, "d_band_centre_of_the_bonded_atoms_when_clean_eV": 0.95, "moment_of_the_cell_μB": {"clean": 2.07, "with_it": 0.68}, "largest_move_of_a_slab_atom_Å": 0.32, "wavenumbers_cm-1": "140 175 216 287 330 381 565 628 776 796 822 840 866 986 1040 1077 1110 1181 1295 1350 1384 3026 3120 3134", "structure_Å": "C1 0.00 0.00 1.10; C2 1.21 -0.81 1.28; C3 0.87 -1.89 2.18; H4 1.55 -2.68 2.49; C5 -0.50 -1.79 2.51; H6 -1.05 -2.48 3.15; C7 -1.03 -0.62 1.89; H8 -2.03 -0.23 2.09; Ti(s) -0.21 -1.96 0.05; Ti(s) -1.54 0.81 -0.25; Ti(s) 1.45 0.90 -0.15; Si(s) 2.44 -1.47 -0.11"}, "doubts": ["Some of these results are doubtful; see the notes after them."], "notes_on_the_results": {"doubts": ["It has no spin in r²SCAN+rVV10, which would make the slab a stronger magnet. Its energy includes rev-vdW-DF2's change with spin less the clean slab's, of -0.01 eV.", "It had the program's warning on its electronic state: unconfirmed state."]}, "run_times": ["a search for a fragment's poses with the learned potential PET-MAD (98 atoms): 720 s on 16 vCPUs (AMD EPYC).", "relaxations with a learned potential, and not DFT (98 atoms): 22 s on one shared H100.", "rev-vdW-DF2 relaxation of a slab, 3 runs (90 to 98 atoms): 360 to 2,925 s each on 16 vCPUs (AMD EPYC, Intel Xeon).", "rev-vdW-DF2 single point on a slab, with a search for lower electronic states, 5 runs (90 to 98 atoms): 38 to 9,352 s each on 16 vCPUs (AMD EPYC, Intel Xeon).", "r²SCAN+rVV10 single point on a slab, with a search for lower electronic states, 2 runs (90 to 98 atoms): 334 to 344 s each on 16 vCPUs (Intel Xeon).", "optB88-vdW single point on a slab, with a search for lower electronic states, 2 runs (90 to 98 atoms): 889 to 1,425 s each on 16 vCPUs (AMD EPYC).", "RPBE single point on a slab, with a search for lower electronic states, 2 runs (90 to 98 atoms): 1,155 to 1,175 s each on 16 vCPUs (AMD EPYC).", "rev-vdW-DF2 force constants of an adsorbate by finite differences in the DFT code, 2 runs (98 atoms): 907 to 1,290 s each on 16 vCPUs (AMD EPYC, Intel Xeon)."]}